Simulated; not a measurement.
{"formula": "Mn5Co", "space_group": "C2/m", "property": "electric field gradients and quadrupole couplings", "method": {"name": "r²SCAN", "program": "dft", "known_error": "In our tests on 74 crystals, none a known magnet or with a U, 83 quadrupole couplings lay typically 10% from the measured ones, but small ones can be far off, and in four salts with nearly degenerate d orbitals Fe's Mössbauer splittings were mostly 1.6 to 3 times too large."}, "notes": ["The gradients are for atoms at rest. Vzz is the tensor's principal value of largest size. A coupling is the size of eQVzz/h, for the isotope's tabulated quadrupole moment Q (Stone, IAEA, INDC(NDS)-0833, 2021). A site's number counts its element's sites in the structure's order.", "The gradients are those of the magnetic state, whose order, uneven filling of the orbitals or slight distortion can give a site a gradient or an asymmetry that the structure's symmetry forbids. Where it makes a site's atoms differ, the largest is given. An NQR line leaves out the hyperfine field of that order, which would split it.", "The remaining notes are on the crystal's structure and ground state.", "r²SCAN puts the magnetic metals Cr, Fe and Co too low in energy beside many of their compounds, so one that has been made can seem unstable, most of all where that element is among its competing phases.", "r²SCAN can give a metal moments that are too large, or that the real one lacks, and can choose the wrong order.", "r²SCAN's large moments on Mn made several metals' volumes over 5% too large in our tests."], "caution": "Some of these results are doubtful; see the notes after them.", "values": {"sites": {"Mn1": {"Vzz_1e21_V_per_m2": 0.95, "asymmetry": 0.25, "isotope": "55Mn", "quadrupole_coupling_size_MHz": 7.55, "highest_NQR_line_MHz": 2.24}, "Mn2": {"Vzz_1e21_V_per_m2": -1.63, "asymmetry": 0.51, "isotope": "55Mn", "quadrupole_coupling_size_MHz": 13.0, "highest_NQR_line_MHz": 3.73}, "Mn3": {"Vzz_1e21_V_per_m2": -1.15, "asymmetry": 0.52, "isotope": "55Mn", "quadrupole_coupling_size_MHz": 9.18, "highest_NQR_line_MHz": 2.63}, "Co": {"Vzz_1e21_V_per_m2": -1.65, "asymmetry": 0.23, "Vzz_axis": "along b", "isotope": "59Co", "quadrupole_coupling_size_MHz": 16.7, "highest_NQR_line_MHz": 3.56}}}, "structure": {"cell": {"a": 9.415, "b": 3.092, "c": 5.926, "beta": 108.18}, "sites": [["Mn", "2a", 0, 0, 0], ["Mn", "4i", 0.3364, 0, 0.1769], ["Mn", "4i", 0.3374, 0, 0.66], ["Co", "2c", 0, 0, 0.5]], "relaxed_in": "r²SCAN", "starting_structure": "a calculated one from the Alexandria database"}, "ground_state": {"method": "r²SCAN", "program": "dft", "energy_above_hull_meV_per_atom": 24, "magnetic_order": "antiferromagnetic"}, "notes_on_the_results": {"notes": ["By Löwdin's projections, Co's d orbitals hold 7.85 electrons, and dxy + dx²−y² − (dxz + dyz)/2 − dz² is −0.02, with z along the axis of Vzz. These counts move charge from anions to cations, so they compare only between sites with like neighbours, and to about 0.03 electron. A positive imbalance makes Vzz more positive, but uneven p orbitals, which aren't counted, often outweigh it.", "At Mn1, Mn2 and Mn3, a coarser mesh of k-points may change the gradient by up to a quarter, or by 0.04 × 10²¹ V/m² where it is small.", "The remaining notes are on the crystal's structure and ground state.", "The crystal's relaxation moved far from the starting structure.", "The crystal's relaxation began in space group Cm with 6 atoms in the primitive cell, and ended within 0.03 Å of the higher symmetry of space group C2/m."]}, "run_times": {"this_property": ["r²SCAN single point with electric field gradients, 2 runs (12 atoms, spin-polarised): 58 s (540 k-points) and 1.8 min (1,120 k-points) on 16 vCPUs (AMD EPYC).", "r²SCAN single point (12 atoms, 540 k-points, spin-polarised): 49 s on 16 vCPUs (AMD EPYC).", "Together these used 57 vCPU-minutes."]}}